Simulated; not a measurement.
{"material": "amorphous SiO₂/largely crystalline HfO₂ with an oxide layer of 50% Gd and 50% Sc, at 3.6×10¹⁴ cations/cm²", "family": "thinner and thicker dipole layers between amorphous silica and largely crystalline hafnia", "design": {"dopant": "Gd", "codopant": "Sc", "share": 50, "cations": 4}, "added_cations_1e14_per_cm2": {"Gd": 1.81, "Sc": 1.81}, "method": "Learned potentials made this structure. NEP89 quenched the two films, and PET-MAD relaxed them, and then, with every mass set to 25 u, melted the middle of the stack at 5000 K, held it at 3200 K for 4.5 ps, cooled it to 1400 K in 9 ps and then to 100 K, and relaxed it. r²SCAN in VASP at 420 eV (PAW, Γ point, dipole correction) then relaxed it for up to 12 steps, towards 0.12 eV/Å. Atoms tagged 0 stayed where the potentials put them, and those tagged 2 moved as one body. A threshold shift is the vacuum step of a blank, which is the same stack with a layer of HfO₂, less this stack's. The learned potential is poor for open 4f shells, so it melted Y in place of Gd, and only the DFT relaxation tells the two apart. There Gd is trivalent, with its 4f electrons held in the core, so their levels are left out of the gap. Our DFT code has no PAW file of Eu, Gd or Yb with 4f in the core, so VASP calculated these cells. The undoped ones are our DFT code's. The blank's layer has as many cations as this one. What HSE06 adds to the blank is taken from a blank with eight. No cell was tested for whether bonds still join the silica to the hafnia.", "check_against_measurements": "At this dose the method failed its check. With La, Al and Y, mean shifts from the blank were 0.165 V off, where predicting no shift gives 0.166, though the three came out in the measured order. From the stack with no layer, which wasn't the check's zero, they were 0.05 V off. The measured values were interpolated or scaled from other doses, and the other elements and quantities are unchecked at this one. Measured with Gd alone, in other stacks: about −0.35 V from a cap of unknown dose, though +0.11 V without the gate's silicon overlayer (Caraveo-Frescas et al., Applied Physics Letters, 2012). Measured with Sc alone, in other stacks: −0.05 V for a whole film of its oxide, with fixed charge taken out (Adachi et al., ECS Transactions 11(4), 157, 2007).", "limits": "There is no silicon channel, gate metal or fixed charge, and the layer was put at the interface by hand. The potentials have no explicit long-range electrostatics. PET-MAD's energies favour large dipoles more than r²SCAN's do, so it probably exaggerates differences between layers. The slab's free faces can set its gap. The melt's height is fixed by an assumed volume for each oxide, which the added thickness mostly repeats.", "note": "This is one small glass. Its step scatters from glass to glass by 0.6 to 1.2 V, depending on the layer, so only the mean of many is a prediction. A state's shares are of its weight inside VASP's PAW spheres, and another division would give other shares.", "zero_of_the_shifts": "The blank only adds HfO₂ to HfO₂, which should shift nothing, yet its vacuum step lies 0.21 ± 0.05 V from that of the stack with no layer, for an unknown cause. So the zero of these shifts is unsure by about that much, and those from the blank were mostly more negative than the measured ones. This layer's mean shift is negative from the blank and positive from the stack with no layer, so the calculation doesn't show which way it moves a threshold.", "threshold_shift_of_all_cells_V": {"mean": -0.132, "standard_error": 0.083, "cells": 128, "mean_from_the_stack_with_no_layer": 0.081}, "r2SCAN": {"vacuum_step_hafnia_less_silica_eV": -0.044, "slab_gap_eV": 3.869, "highest_filled_state_shares": {"O": 0.94, "Si": 0.0, "Hf": 0.06, "Sc": 0.0, "Gd": 0.0}, "lowest_empty_state_shares": {"O": 0.2, "Si": 0.03, "Hf": 0.58, "Sc": 0.14, "Gd": 0.05}, "threshold_shift_V": -1.824, "largest_force_left_eV_per_angstrom": 0.122, "dopants": {"Gd": {"effective_coordination_number": 3.78, "oxygen_bond_angstrom": 2.198, "share_of_its_oxygens_on_Si": 0.5, "share_of_its_oxygens_on_Hf": 0.5}, "Sc": {"effective_coordination_number": 4.01, "oxygen_bond_angstrom": 2.037, "share_of_its_oxygens_on_Si": 0.44, "share_of_its_oxygens_on_Hf": 0.78}}, "Si_O_Si_bridges": 41, "oxygens_on_one_Si": 14, "O_O_bonds": 0}, "structure_from_the_learned_potentials": {"cell_angstrom": [10.5, 10.5, 28.0], "elements": "O O O O Si O O Si Si Si O O Si O O O O Si Si O O O O O Si Si O Si O O O O O Si Si Si O Si Si Si Si O O O O O O Si O O O O O O O O O O Si Si Si O O Si O O Si O O O Si O O O Hf O O Hf O O O Hf O O Hf O Hf Hf O O O O Hf Hf Hf O O O Hf Hf O O O O O O O Hf Hf Hf Hf O O Hf Hf O O O O Hf O O Hf Hf O Hf O Hf O O O Hf O O O O O O Hf O O O O O O Sc Sc O Gd O O O Gd O", "tags": "0100101111100111011011101001101010000000011100100110101000010000011011102121121212222122211211122112222222111111122211111211211212121212222212111111111111", "positions_angstrom": [[6.782, 2.084, 7.555], [0.029, 9.309, 11.532], [2.41, 1.189, 8.352], [6.141, 0.869, 5.315], [10.005, 9.375, 16.257], [6.708, 7.78, 6.584], [0.831, 3.969, 10.296], [2.191, 3.203, 10.814], [0.545, 5.494, 9.733], [7.352, 9.049, 12.268], [6.375, 4.573, 14.91], [4.824, 8.987, 5.436], [7.979, 6.825, 7.002], [2.889, 9.732, 12.432], [4.834, 5.826, 10.145], [8.703, 5.854, 12.648], [10.348, 5.186, 8.237], [2.674, 0.468, 9.764], [8.466, 7.144, 9.912], [9.706, 1.882, 7.958], [2.021, 1.567, 10.746], [7.582, 8.241, 13.608], [1.805, 6.295, 10.4], [5.014, 4.557, 7.752], [4.269, 9.479, 11.642], [10.426, 5.354, 6.622], [1.465, 5.712, 6.17], [7.428, 5.312, 11.784], [2.028, 9.422, 9.485], [2.702, 5.34, 8.448], [7.585, 5.828, 10.232], [10.083, 3.88, 6.065], [7.174, 3.76, 11.832], [9.359, 0.531, 8.792], [7.016, 2.098, 5.942], [4.957, 0.007, 6.043], [5.346, 5.989, 5.494], [6.513, 0.741, 8.412], [1.21, 9.049, 8.076], [5.143, 7.518, 6.103], [9.977, 2.309, 6.411], [7.842, 8.331, 10.864], [8.148, 0.018, 12.254], [2.411, 3.46, 12.393], [9.336, 6.486, 6.126], [7.905, 10.429, 8.431], [4.093, 10.463, 10.354], [2.366, 6.455, 7.32], [0.948, 1.643, 6.076], [5.788, 9.68, 12.185], [6.238, 1.23, 9.904], [7.331, 5.355, 7.191], [0.851, 9.436, 17.296], [8.602, 1.874, 5.602], [3.3, 4.237, 14.852], [1.222, 7.476, 7.866], [6.362, 3.542, 5.542], [3.753, 7.246, 6.966], [2.174, 0.802, 6.756], [4.626, 6.357, 11.661], [5.979, 4.816, 6.472], [10.334, 9.829, 8.351], [5.356, 10.391, 7.641], [4.13, 4.898, 9.068], [1.809, 9.721, 6.728], [3.548, 5.746, 12.679], [2.571, 4.666, 13.455], [3.577, 0.885, 5.936], [9.559, 0.972, 10.339], [3.55, 3.61, 9.965], [9.741, 0.197, 11.75], [8.545, 7.534, 8.321], [7.563, 5.64, 20.858], [9.292, 6.808, 19.038], [2.311, 6.759, 21.155], [0.848, 1.95, 16.867], [9.342, 0.309, 16.041], [9.313, 1.508, 21.156], [1.263, 7.737, 13.07], [7.56, 8.166, 20.666], [2.199, 4.164, 18.325], [4.061, 4.176, 22.255], [4.053, 2.919, 20.672], [5.811, 8.132, 22.618], [2.31, 1.511, 21.156], [5.863, 8.823, 17.211], [5.813, 6.758, 21.15], [4.06, 9.425, 22.253], [2.314, 5.325, 22.685], [4.566, 4.212, 17.212], [2.364, 7.17, 19.024], [0.558, 8.166, 20.669], [7.408, 8.177, 18.379], [5.568, 0.372, 17.479], [3.915, 2.94, 18.561], [5.814, 5.324, 22.678], [0.559, 2.917, 20.674], [9.172, 8.378, 17.208], [1.218, 9.793, 13.607], [5.812, 1.508, 21.155], [9.312, 2.881, 22.626], [2.309, 8.133, 22.624], [5.811, 0.072, 22.681], [2.312, 0.074, 22.682], [4.061, 0.394, 20.863], [7.561, 2.916, 20.671], [5.808, 7.107, 19.103], [5.202, 3.122, 15.323], [9.178, 5.658, 17.217], [0.572, 2.931, 18.524], [2.254, 0.552, 16.98], [10.364, 8.676, 14.84], [7.365, 6.514, 17.144], [0.561, 9.421, 22.253], [7.562, 9.421, 22.252], [9.312, 0.071, 22.683], [2.195, 10.455, 15.127], [2.29, 1.642, 18.987], [7.507, 10.421, 18.124], [8.488, 1.507, 17.334], [0.636, 6.253, 17.17], [7.562, 0.391, 20.864], [4.168, 7.94, 18.294], [10.19, 6.612, 13.744], [9.31, 8.13, 22.621], [0.564, 7.755, 18.488], [3.99, 1.696, 16.772], [7.563, 4.174, 22.251], [5.479, 1.613, 19.013], [9.31, 5.324, 22.68], [1.102, 5.236, 13.862], [0.562, 4.173, 22.258], [6.647, 1.84, 16.434], [5.81, 2.884, 22.623], [5.28, 2.076, 13.693], [0.562, 0.39, 20.863], [0.563, 5.638, 20.864], [2.31, 2.883, 22.628], [9.313, 6.757, 21.151], [4.053, 8.168, 20.669], [9.548, 1.562, 19.018], [4.06, 5.642, 20.864], [3.757, 6.938, 16.676], [9.078, 6.049, 15.276], [9.99, 6.681, 10.333], [2.862, 5.253, 16.699], [1.606, 8.023, 11.178], [9.315, 3.703, 17.546], [6.479, 1.783, 11.941], [6.092, 6.213, 12.366], [0.065, 0.828, 12.98], [4.101, 7.883, 11.324], [6.886, 6.57, 14.98], [3.699, 9.882, 17.949]]}, "structure_after_r2SCAN": {"cell_angstrom": [10.5, 10.5, 28.0], "elements": "O O O O Si O O Si Si Si O O Si O O O O Si Si O O O O O Si Si O Si O O O O O Si Si Si O Si Si Si Si O O O O O O Si O O O O O O O O O O Si Si Si O O Si O O Si O O O Si O O O Hf O O Hf O O O Hf O O Hf O Hf Hf O O O O Hf Hf Hf O O O Hf Hf O O O O O O O Hf Hf Hf Hf O O Hf Hf O O O O Hf O O Hf Hf O Hf O Hf O O O Hf O O O O O O Hf O O O O O O Sc Sc O Gd O O O Gd O", "tags": "0100101111100111011011101001101010000000011100100110101000010000011011102121121212222122211211122112222222111111122211111211211212121212222212111111111111", "positions_angstrom": [[6.782, 2.084, 7.555], [-0.021, 9.294, 11.512], [2.41, 1.189, 8.352], [6.141, 0.869, 5.315], [9.893, 9.338, 16.201], [6.708, 7.78, 6.584], [0.79, 3.888, 10.231], [2.171, 3.192, 10.796], [0.541, 5.44, 9.739], [7.332, 9.033, 12.268], [6.264, 4.6, 14.888], [4.824, 8.987, 5.436], [7.979, 6.825, 7.002], [2.87, 9.701, 12.409], [4.858, 5.803, 10.142], [8.822, 5.858, 12.565], [10.348, 5.186, 8.237], [2.68, 0.451, 9.767], [8.491, 7.159, 9.914], [9.706, 1.882, 7.958], [2.046, 1.549, 10.757], [7.55, 8.216, 13.603], [1.818, 6.162, 10.464], [5.014, 4.557, 7.752], [4.255, 9.44, 11.632], [10.426, 5.354, 6.622], [1.465, 5.712, 6.17], [7.501, 5.31, 11.78], [2.019, 9.408, 9.483], [2.702, 5.34, 8.448], [7.663, 5.809, 10.218], [10.083, 3.88, 6.065], [7.249, 3.756, 11.84], [9.359, 0.531, 8.792], [7.016, 2.098, 5.942], [4.957, 0.007, 6.043], [5.346, 5.989, 5.494], [6.513, 0.741, 8.412], [1.21, 9.049, 8.076], [5.143, 7.518, 6.103], [9.977, 2.309, 6.411], [7.827, 8.328, 10.854], [8.13, 0.001, 12.249], [2.337, 3.51, 12.364], [9.336, 6.486, 6.126], [7.905, 10.429, 8.431], [4.093, 10.411, 10.332], [2.366, 6.455, 7.32], [0.948, 1.643, 6.076], [5.769, 9.655, 12.192], [6.215, 1.23, 9.897], [7.331, 5.355, 7.191], [0.729, 9.416, 17.247], [8.602, 1.874, 5.602], [3.274, 4.171, 14.835], [1.222, 7.476, 7.866], [6.362, 3.542, 5.542], [3.753, 7.246, 6.966], [2.174, 0.802, 6.756], [4.663, 6.328, 11.668], [5.979, 4.816, 6.472], [10.334, 9.829, 8.351], [5.356, 10.391, 7.641], [4.13, 4.898, 9.068], [1.809, 9.721, 6.728], [3.605, 5.718, 12.712], [2.565, 4.67, 13.459], [3.577, 0.885, 5.936], [9.549, 0.971, 10.339], [3.534, 3.605, 9.951], [9.716, 0.188, 11.749], [8.545, 7.534, 8.321], [7.425, 5.609, 20.765], [9.193, 6.765, 18.96], [2.173, 6.728, 21.061], [0.663, 1.816, 16.813], [9.185, 0.239, 15.937], [9.175, 1.477, 21.063], [1.22, 7.698, 13.019], [7.423, 8.136, 20.573], [2.055, 4.083, 18.213], [3.923, 4.145, 22.161], [3.915, 2.888, 20.578], [5.674, 8.101, 22.524], [2.173, 1.48, 21.063], [5.759, 8.775, 17.134], [5.675, 6.727, 21.056], [3.923, 9.394, 22.159], [2.176, 5.294, 22.591], [4.45, 4.182, 17.183], [2.241, 7.135, 18.921], [0.42, 8.135, 20.575], [7.291, 8.148, 18.331], [5.465, 0.344, 17.391], [3.786, 2.892, 18.488], [5.677, 5.293, 22.585], [0.422, 2.886, 20.58], [9.054, 8.338, 17.146], [1.195, 9.734, 13.567], [5.675, 1.477, 21.061], [9.174, 2.85, 22.533], [2.171, 8.102, 22.531], [5.674, 0.041, 22.588], [2.175, 0.043, 22.589], [3.923, 0.362, 20.769], [7.423, 2.885, 20.577], [5.674, 7.101, 19.026], [5.134, 3.124, 15.319], [9.074, 5.619, 17.155], [0.443, 2.855, 18.445], [2.151, 0.508, 16.929], [10.324, 8.625, 14.802], [7.266, 6.462, 17.164], [0.424, 9.39, 22.16], [7.424, 9.39, 22.158], [9.175, 0.04, 22.59], [2.147, 10.361, 15.098], [2.162, 1.592, 18.905], [7.388, 10.396, 18.021], [8.394, 1.467, 17.244], [0.516, 6.244, 17.078], [7.424, 0.36, 20.771], [4.046, 7.911, 18.215], [10.165, 6.596, 13.812], [9.173, 8.098, 22.527], [0.436, 7.729, 18.418], [3.872, 1.668, 16.696], [7.426, 4.143, 22.158], [5.342, 1.556, 18.928], [9.173, 5.292, 22.587], [1.14, 5.278, 13.971], [0.424, 4.142, 22.164], [6.547, 1.838, 16.385], [5.673, 2.853, 22.529], [5.197, 2.099, 13.673], [0.424, 0.359, 20.77], [0.426, 5.607, 20.771], [2.173, 2.852, 22.535], [9.176, 6.726, 21.058], [3.915, 8.137, 20.575], [9.403, 1.526, 18.942], [3.923, 5.611, 20.77], [3.698, 6.894, 16.587], [8.917, 6.037, 15.231], [10.057, 6.745, 10.274], [2.714, 5.232, 16.632], [1.488, 7.945, 11.119], [9.234, 3.669, 17.461], [6.476, 1.79, 11.972], [6.148, 6.187, 12.336], [0.058, 0.799, 12.974], [4.139, 7.843, 11.337], [6.664, 6.639, 15.058], [3.597, 9.844, 17.857]]}, "run_times": ["melt and quench of 2 cells with the learned potential PET-MAD, 64 runs (154 atoms): 2,725 to 5,747 s each on 4 vCPUs (AMD EPYC, Intel Xeon).", "r²SCAN relaxation in VASP, 128 runs (154 atoms): 889 to 4,118 s each on 16 vCPUs (AMD EPYC, Intel Xeon).", "HSE06 single point in VASP, 4 runs (154 atoms): 1,072 to 1,148 s each on 16 vCPUs (AMD EPYC, Intel Xeon)."]}